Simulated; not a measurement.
{"formula": "TiNiRuRh", "space_group": "Pmmm", "property": "relaxed structure and formation energy", "method": {"name": "r²SCAN", "program": "dft", "known_error": "On alloys and other crystals with few anions or none in our tests, it missed measured formation enthalpies by 0.05 eV per atom and volumes by 1.5% on average. Its competing phases and elements may have used any of our builds. Put on one zero, their energies agreed within 0.13 meV per atom in nine of ten, but about one magnetic run in fifty ended in another state."}, "notes": ["A learned potential took the relaxation's first steps, and DFT finished it. No distortion of lower symmetry was looked for, except any that an order of spins or orbitals brings, so the crystal may be unstable against one.", "The hull is built from a list of measured and predicted phases of these elements, in the same method. Most of those were relaxed by a learned potential and then loosely by DFT, which in a few left the potential's cell as it was.", "In our tests the cohesive energies of 22 transition metals missed by 0.4 eV per atom on average, and a compound carries its elements' errors in proportion.", "The states at the Fermi level are averaged over about 0.1 eV.", "Our list of phases has no other structure of this formula, so none was compared."], "structure": {"cell": {"a": 3.591, "b": 3.796, "c": 3.852}, "sites": [["Ti", "1a", 0, 0, 0], ["Ni", "1g", 0, 0.5, 0.5], ["Ru", "1f", 0.5, 0.5, 0], ["Rh", "1d", 0.5, 0, 0.5]], "relaxed_in": "r²SCAN", "before_relaxation": {"source": "a calculated one from the Alexandria database", "space_group": "Pmmm", "cell": {"a": 3.627, "b": 3.842, "c": 3.884}, "sites": [["Ti", "1a", 0, 0, 0], ["Ni", "1g", 0, 0.5, 0.5], ["Ru", "1f", 0.5, 0.5, 0], ["Rh", "1d", 0.5, 0, 0.5]]}}, "values": {"formation_energy_eV_per_atom": -0.448, "energy_above_hull_meV_per_atom": 83, "cohesive_energy_eV_per_atom": 5.72, "band_gap_eV": 0.0, "states_at_fermi_level_per_eV_per_atom": 0.89, "unenhanced_sommerfeld_coefficient_mJ_per_K2_per_mol_of_atoms": 2.11, "density_g_per_cm3": 9.82, "volume_Å3_per_atom": 13.13, "magnetic_order": "none", "dimensions_of_bonding": 3, "is_polar": false, "nearest_neighbours_Å": {"Ni–Rh": 2.61, "Ti–Ru": 2.61}, "neighbours": {"Ti": "4 Ru at 2.61 Å, 4 Rh at 2.63 Å and 4 Ni at 2.70 Å [cuboctahedron]", "Ni": "4 Rh at 2.61 Å, 4 Ru at 2.63 Å and 4 Ti at 2.70 Å [cuboctahedron]", "Ru": "4 Ti at 2.61 Å, 4 Ni at 2.63 Å and 4 Rh at 2.70 Å [cuboctahedron]", "Rh": "4 Ni at 2.61 Å, 4 Ti at 2.63 Å and 4 Ru at 2.70 Å [cuboctahedron]"}, "shortest_distances_of_other_pairs_Å": {"Ti–Ti": 3.59, "Ni–Ni": 3.59, "Ru–Ru": 3.59, "Rh–Rh": 3.59}, "lowest_mixture_of_other_formulas": [{"formula": "TiNi2Rh", "space_group": "P4/mmm", "share_of_atoms": 0.5, "formation_energy_eV_per_atom": -0.556, "structure_is_from": "Alexandria"}, {"formula": "TiRh2", "space_group": "Pnma", "share_of_atoms": 0.188, "formation_energy_eV_per_atom": -0.785, "structure_is_from": "OQMD"}, {"formula": "Ru", "share_of_atoms": 0.188}, {"formula": "TiRu", "space_group": "Pm-3m", "share_of_atoms": 0.125, "formation_energy_eV_per_atom": -0.839, "structure_is_from": "the Materials Project"}], "energy_above_that_mixture_meV_per_atom": 83}, "notes_on_the_results": {"notes": ["The formation energy is relative to ω-Ti (lower in r²SCAN than its usual form), ferromagnetic fcc Ni, hcp Ru and fcc Rh.", "No lower state came from starting with parallel or opposed spins."]}, "run_times": {"relaxation_and_ground_state": ["The learned potential PET-OMat, first guess at the structure, which DFT may not use (4 atoms): 8 s on 4 vCPUs (AMD EPYC).", "r²SCAN single point, 19 runs: from 6 s (4 atoms, 588 k-points, light settings) to 28 s (8 atoms, 320 k-points, spin-polarised, light settings) on 4 vCPUs, summing to 4.2 min.", "r²SCAN relaxation (4 atoms, 686 k-points, 5 steps): 17 s on 4 vCPUs (AMD EPYC).", "r²SCAN relaxation (4 atoms, 3,744 k-points, 6 steps): 17 s on 16 vCPUs (AMD EPYC).", "r²SCAN single point with band energies (4 atoms, 864 k-points, bands at 615 k-points): 21 s on 4 vCPUs (Intel Xeon).", "Together these used 24 vCPU-minutes."]}}